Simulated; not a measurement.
{"formula": "PrRh6Ge4", "space_group": "P-6m2", "property": "optical response and colour of a metal", "method": {"name": "r²SCAN", "program": "our DFT code", "known_error": "In our tests on 21 metals, its reflectance near 633 nm missed the measured one by 4 percentage points in the median, but by 19 to 28 in copper, TiN and AuAl₂, and in an earlier test by 38 in VN."}, "notes": ["The spectrum is that of independent particles, without local fields or spin–orbit coupling. The free electrons' damping isn't calculated, but taken as 0.1 eV. The transitions between bands are smeared by 0.1 eV, and their lifetimes, which would smooth peaks and dips, are left out.", "A reflectance is a flat surface's at normal incidence, and the colour is that of its mirror reflection in daylight. They and ε are means over polarisations. The film is free-standing and has that mean ε, and the sunlight is AM1.5G. The sphere is far smaller than the wavelength, and a value for a range is a mean over photon energy.", "The 4f electrons of Pr are held in the core, so every transition from or to them is missing.", "The lowest plasmon is taken as the first energy at which ε₁ rises through zero with an ε₂ under 2, or under 5 if that zero is sharp. The strongest peak of energy loss can lie far higher. Over 8 eV ε₁ often grazes zero, so the plasmon can be many eV wide, and another zero could have counted. Its energy hasn't been tested against measurement.", "The remaining notes are on the crystal's structure and ground state.", "Pr is calculated as trivalent, with its 4f electrons held in the core, so their moment and levels are left out. Its PAW file is pslibrary's, regenerated with an added f projector that was set by agreement with VASP."], "structure": {"cell": {"a": 7.165, "c": 3.871}, "sites": [["Pr", "1a", 0, 0, 0], ["Rh", "3j", 0.5331, 0.4669, 0], ["Rh", "3k", 0.2012, 0.7988, 0.5], ["Ge", "1c", "1/3", "2/3", 0], ["Ge", "3k", 0.8009, 0.1991, 0.5]], "relaxed_in": "r²SCAN", "starting_structure": "a calculated one from the Materials Project"}, "values": {"unscreened_plasma_energy_of_free_electrons_eV": 3.15, "least_unscreened_plasma_energy_over_polarisations_eV": 2.9, "polarisation_of_plasmon_and_onset": "along c", "lowest_plasmon_eV": 18.38, "interband_onset_eV": null, "reflectance_percent": {"450 nm": 52, "550 nm": 51, "633 nm": 55, "650 nm": 56}, "permittivity_at_633_nm": {"ε1": 1.4, "ε2": 22}, "interband_ε2": {"0.5 eV": 37, "0.75 eV": 44, "1 eV": 35, "1.25 eV": 28, "1.5 eV": 28, "2 eV": 21, "3 eV": 15, "5 eV": 9.5}, "colour_CIELAB": {"L*": 77, "a*": 2, "b*": 0, "C*": 2}, "sunlight_absorbed_by_an_opaque_piece_percent": 45, "daylight_through_a_10_nm_film_percent": 22, "width_of_hyperbolic_range_eV": 0.0, "absorption_of_a_small_sphere_in_water_um2_per_um3": {"400 to 700 nm": 14, "700 to 1350 nm": 4.3}, "mean_interband_ε2_from_800_to_2500_nm": 35}, "ground_state": {"method": "r²SCAN", "program": "our DFT code", "energy_above_hull_meV_per_atom": 0, "magnetic_order_without_4f_moments": "none"}, "notes_on_the_results": {"notes": ["The free electrons' plasma energy is 3.15 eV (2.9 across c and 3.6 along c). The plasmon is given for light polarised along c, where the crystal conducts best. That polarisation's ε₁ first rises through zero at 0.60 eV, but with an ε₂ of 16 that is too damped to count as a plasmon. The lowest zero that is sharp, or has little loss, is the plasmon at 18.38 eV.", "Up to 8 eV, the mean ε₂ of the transitions between bands has a local peak of 44 at 0.7 eV. For light polarised along c, the ε₂ of the transitions between bands is already over 1 at 0.3 eV, the lowest energy that is looked at, so no onset is given. A clear window, in which it stays under 1 just above the plasmon, is looked for only where the plasmon lies under 5 eV.", "At 633 nm, by axis, ε is −1.1 + 20i across c and 6.4 + 28i along c.", "The absorption of a small sphere of it in water has no strong, clear peak between 0.5 and 5 eV, but rises to 47 μm² per μm³ by 5 eV. The sphere's plasmon needs ε₁ near −3.5 and a small ε₂.", "From 4.72 eV to 5.80 eV, ε₁ is negative for one polarisation and positive for another, and that is the widest of several such stretches. But to count as hyperbolic it has to be larger in size than ε₂ in both, and no such range is 0.05 eV wide. Within that stretch it comes nearest at 4.90 eV, where ε is 1.8 + 9.0i across c and −2.2 + 11i along c."]}, "run_times": {"this_property": ["Our DFT code, r²SCAN single point with independent-particle optics (11 atoms, 396 k-points, 88 empty bands): 35 min on 4 vCPUs (AMD EPYC)."]}}